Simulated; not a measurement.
{"what": "The passage of one V atom through monolayer 1T-ZrS₂ with one S vacancy in the upper face.", "series": ["Metals through monolayer 1T-ZrS₂ with one S vacancy in the upper face (the metal changes)", "V through openings in monolayer 1T-ZrS₂ (the opening changes)", "V through sheets with one chalcogen vacancy in the upper face (the sheet changes)"], "method": "Plane-wave PAW DFT in our DFT code, with a smooth cutoff about 390 eV, Gaussian smearing of 0.01 eV, a dipole correction and a search for lower electronic states at each minimum and top. Structures, and every value that names no other method, are from r²SCAN+rVV10 on Γ alone, at its own lattice constant. The values of HSE06+rVV10, rev-vdW-DF2, RPBE are single points at those structures, and not their own minima or saddles. HSE06's rVV10 has our DFT code's own fitted damping. RPBE has no dispersion. Each value under energies includes the change that r²SCAN+rVV10 gave on a Γ-centred 3×3 k-mesh. The periodic cell is neutral, with one guest, and the sheet free-standing, with no substrate, metal film or field. Energies are static, with no zero-point or thermal terms, and with collinear spin and no spin–orbit coupling.", "search": "The learned potential PET-MAD-S 1.6 proposed the structures: it dropped the atom on up to ten spots of each face (or of one, where they're alike) and put it at 16 random places in the sheet, all within 2.7 Å of the defect's middle, and relaxed 15 ways through, of which 3 had their minima relaxed in DFT. The minima and tops given here were then relaxed in r²SCAN+rVV10, with every atom free and the cell fixed, the tops by a climbing elastic band. The atom was also dropped into the widest channel in r²SCAN+rVV10 itself. The path is the lowest over all those hops, which may be joined through copies by symmetry. Hops that looked far lower than the highest weren't climbed. No path was tried on which the atom stays behind in place of one of the sheet's, so a lower route may exist.", "lab_check": "The barriers are unchecked, as we found no measured one for a metal's passage through a known opening. Against related measurements, mostly on supported sheets or bulk crystals, r²SCAN+rVV10 missed two of our marks. Taking a top under the free atom's energy plus 0.3 eV as passable, it gave 4 of 5 reported outcomes (3 of them inferred with DFT's help), but not the only one that was blocked, Au at bilayer silica. For K on graphene it gave a binding 46% (0.46 eV) stronger, and a height just over 7% lower, than those on graphite, against marks of 25% and 7%. It met our marks on 6 bond lengths in graphene's holes (1.2% off on average; 4 are EXAFS fits of N-doped carbon powders) and on adatoms' sites and magnetism (5 of 6 right, but not Co's site).", "known_errors": "The search can miss a lower path or minimum. A second one, with other random starts and twice the effort, moved 5 of 58 random cases' barriers by over 0.1 eV: one down by 0.4 eV (53%), and four up by 8 to 14%. Another learned potential led DFT to a barrier over 0.1 eV lower in 2 of 27 (by 4 to 5%), and to such a deeper minimum in 1 of 28 (by 7% of its binding). Cells about twice as large moved 10 barriers by 0.05 eV on average (1.5% of their mean, but 45% of the smallest), and their binding energies by up to 7%, though the cases that depend most on the k-mesh weren't among them. In 4 cases VASP, on the same structures, differed by up to 0.02 eV in the barrier (at most 8%) and up to 0.13 eV in the binding energy (29% of that one).", "definitions": "A minimum counts if the guest has pulled none of the sheet's atoms from its place and lies within 3.5 Å of the defect's axis, or else only where no other was found. A landing is the lowest such one that an atom dropped from that side relaxed into, which can lie within the sheet, or at which the proposed paths stopped at over 1.9 Å from the middle on that side, if the way from there has the same top. A barrier is the path's top over that landing, so it leaves out the energy to get away again afterwards. The binding energy is the free atom's and the empty sheet's, less that of the deepest minimum that counts, which needn't lie on the path. A height is over the sheet's middle plane, as that lies about the atom. The solid metal is bcc V.", "empty_sheet": {"cell": "Zr16S31", "unstrained_lattice_constant_A": 3.678, "faces_are_alike": false, "widest_straight_channel_radius_to_the_nuclei_A": 2.06, "cell_moment_muB": {"r²SCAN+rVV10": 0.0, "HSE06+rVV10": 0.0, "rev-vdW-DF2": 0.0, "RPBE": 0.0}, "highest_filled_and_lowest_empty_level_from_the_upper_vacuum_eV": {"r²SCAN+rVV10": [-5.3, -5.15], "HSE06+rVV10": [-5.33, -5.0]}, "about": "This is the lowest form that was found from starts near the plain cut. One whose atoms have hopped to other sites could be lower.", "largest_move_as_the_opening_relaxed_A": 0.44}, "free_atom_moment_muB": {"r²SCAN+rVV10": 5.0, "HSE06+rVV10": 5.0, "rev-vdW-DF2": 5.0, "RPBE": 5.0}, "outcome": "In r²SCAN+rVV10 the cell's moment is 1 μB at the upper landing and 3 at the top, so the barrier assumes that the spin changes freely on the way.", "energies": {"barrier_from_above_eV": {"r²SCAN+rVV10": 1.88, "HSE06+rVV10": 1.77, "rev-vdW-DF2": 1.38, "RPBE": 1.53}, "barrier_from_below_eV": {"r²SCAN+rVV10": 2.41, "HSE06+rVV10": 2.09, "rev-vdW-DF2": 2.38, "RPBE": 2.34}, "binding_energy_eV": {"r²SCAN+rVV10": 3.97, "HSE06+rVV10": 3.55, "rev-vdW-DF2": 4.55, "RPBE": 3.84}, "top_over_the_free_atom_eV": {"r²SCAN+rVV10": -1.56, "HSE06+rVV10": -1.46, "rev-vdW-DF2": -2.17, "RPBE": -1.5}, "deepest_minimum_over_the_solid_metal_eV": {"r²SCAN+rVV10": 0.94}, "top_over_the_solid_metal_eV": {"r²SCAN+rVV10": 3.35}, "deepest_minimum_over_an_adatom_on_the_perfect_sheet_eV": {"r²SCAN+rVV10": -0.21, "HSE06+rVV10": -0.17, "rev-vdW-DF2": -0.3, "RPBE": -0.17}, "top_over_an_adatom_on_the_perfect_sheet_eV": {"r²SCAN+rVV10": 2.2, "HSE06+rVV10": 1.92, "rev-vdW-DF2": 2.08, "RPBE": 2.17}}, "agreement": {"barrier_from_above": "The 4 functionals span 0.50 eV (27% of r²SCAN+rVV10's value), and agree on the sign.", "binding_energy": "The 4 functionals span 1.00 eV (25% of r²SCAN+rVV10's value), and agree on the sign.", "top_over_the_free_atom": "The 4 functionals span 0.71 eV (46% of r²SCAN+rVV10's value), and agree on the sign."}, "rates": {"about": "log₁₀ of the passages a second of an atom at the upper landing, by Arrhenius's law with an assumed, and not calculated, attempt frequency of 10¹³ per second. It leaves out getting away on the far side, and the atom's leaving by easier ways.", "at_100_C": {"r²SCAN+rVV10": -12.4, "HSE06+rVV10": -10.9, "rev-vdW-DF2": -5.6, "RPBE": -7.7, "spread_in_decades": 6.8}, "at_400_C": {"r²SCAN+rVV10": -1.1, "HSE06+rVV10": -0.3, "rev-vdW-DF2": 2.7, "RPBE": 1.5, "spread_in_decades": 3.7}}, "landing_from_above": {"height_A": 2.22, "nearest_neighbours_A": {"S": [2.35, 2.35], "Zr": [3.08, 3.08, 3.41]}, "guest_hirshfeld_moment_muB": 2.73, "guest_bader_charge_e": 0.72, "largest_move_of_a_sheet_atom_A": 0.32, "cell_moment_muB": {"r²SCAN+rVV10": 1.0, "HSE06+rVV10": 1.0, "rev-vdW-DF2": 1.0, "RPBE": 1.0}, "about_the_moments": "On the finer k-mesh r²SCAN+rVV10 gives the cell 1.22 μB, so these moments, and the splitting of any levels, come partly from the coarser one.", "highest_filled_and_lowest_empty_level_from_the_upper_vacuum_eV": {"r²SCAN+rVV10": [-4.93, -4.77], "HSE06+rVV10": [-4.95, -4.61]}}, "landing_from_below": {"height_A": -1.89, "nearest_neighbours_A": {"S": [2.26, 2.26, 2.26], "Zr": [2.89, 2.89, 2.89]}, "guest_hirshfeld_moment_muB": 1.03, "guest_bader_charge_e": 0.83, "largest_move_of_a_sheet_atom_A": 0.23, "cell_moment_muB": {"r²SCAN+rVV10": 1.0, "HSE06+rVV10": 1.0, "rev-vdW-DF2": 1.0, "RPBE": 1.0}, "about_the_moments": "On the finer k-mesh r²SCAN+rVV10 gives the cell 0.56 μB, so these moments, and the splitting of any levels, come partly from the coarser one.", "highest_filled_and_lowest_empty_level_from_the_upper_vacuum_eV": {"r²SCAN+rVV10": [-5.42, -5.22], "HSE06+rVV10": [-5.49, -5.07]}}, "top_of_the_path": {"height_A": 0.04, "nearest_neighbours_A": {"S": [2.37, 2.42, 2.46], "Zr": [2.79, 2.82, 3.36, 3.4]}, "guest_hirshfeld_moment_muB": 2.16, "guest_bader_charge_e": 1.09, "sheet_bonds_opened": ["S–Zr from 2.54 to 4.08 Å"], "sheet_bonds_made": ["S–Zr from 4.25 to 2.83 Å"], "largest_move_of_a_sheet_atom_A": 1.11, "cell_moment_muB": {"r²SCAN+rVV10": 3.0, "HSE06+rVV10": 3.0, "rev-vdW-DF2": 3.0, "RPBE": 3.0}, "highest_filled_and_lowest_empty_level_from_the_upper_vacuum_eV": {"r²SCAN+rVV10": [-5.26, -5.12], "HSE06+rVV10": [-5.38, -4.97]}, "energy_of_bending_the_sheet_alone_eV": 3.19}, "path": {"about": "From above to below, in r²SCAN+rVV10, without the finer mesh. Energies count from the landing from above, and the images' include the smearing's entropy.", "steps": [{"minimum_eV": 0.0, "height_A": 2.22, "nearest_neighbours_A": {"S": [2.35, 2.35], "Zr": [3.08, 3.08, 3.41]}}, {"hop": "not climbed, as it looked far lower than the highest"}, {"minimum_eV": 0.04, "height_A": 1.22, "nearest_neighbours_A": {"S": [2.35, 2.35, 2.46], "Zr": [2.85, 2.85, 2.95]}}, {"hop": "climbed", "top_eV": 1.8, "images_height_A": [1.22, 1.17, 0.76, 0.73, 0.63, 0.04, -0.92, -1.63, -1.89], "images_eV": [0.05, 0.62, 0.99, 1.18, 1.3, 1.8, 1.44, 0.81, -0.53], "images_cell_moment_muB": [3.0, 3.0, 1.0, 1.0, 3.0, 3.0, 3.0, 1.0, 1.0]}, {"minimum_eV": -0.53, "height_A": -1.89, "nearest_neighbours_A": {"S": [2.26, 2.26, 2.26], "Zr": [2.89, 2.89, 2.89]}}], "crosses_this_far_from_the_axis_A": 0.9, "higher_paths_tops_eV": [2.05]}, "structures": {"about": "Cartesian positions in Å, from r²SCAN+rVV10, of the guest and of 24 of the sheet's atoms about its way.", "cell": [[14.714, 0.0, 0.0], [-7.357, 12.742, 0.0], [0.0, 0.0, 17.0]], "empty": ["Zr -2.12 1.22 -0.30", "S -1.79 -1.03 -1.42", "Zr -3.71 4.32 0.07", "S -1.84 3.08 1.37", "S -3.85 2.22 -1.59", "Zr 0.00 -2.44 -0.30", "S 1.75 -3.13 1.37", "S 0.00 -4.44 -1.59", "Zr 2.12 1.22 -0.30", "S 3.59 0.05 1.37", "S 1.79 -1.03 -1.42", "Zr 0.00 4.25 0.01", "S 1.84 3.08 1.37", "S 0.00 2.06 -1.42", "S -1.85 5.32 -1.41", "Zr 3.68 -2.12 0.01", "S 3.85 2.22 -1.59", "Zr -5.59 1.06 0.07", "S -3.59 0.05 1.37", "S -5.53 -1.05 -1.41", "Zr -1.88 -5.37 0.07", "Zr -3.68 -2.12 0.01", "S -1.75 -3.13 1.37", "S -3.68 -4.26 -1.41"], "landing_from_above": ["V -1.41 -0.81 1.97", "Zr -1.91 1.09 -0.41", "S -1.91 -1.10 -1.71", "Zr -3.70 4.24 0.11", "S -1.77 2.97 1.34", "S -3.83 2.19 -1.50", "Zr -0.02 -2.20 -0.41", "S 1.69 -3.02 1.34", "S -0.02 -4.41 -1.50", "Zr 2.04 1.18 -0.24", "S 3.55 0.03 1.41", "S 1.86 -1.02 -1.55", "Zr 0.00 4.26 0.00", "S 1.80 3.07 1.41", "S 0.05 2.12 -1.55", "S -1.88 5.29 -1.40", "Zr 3.69 -2.13 0.00", "S 3.82 2.21 -1.45", "Zr -5.52 1.07 0.06", "S -3.55 -0.01 1.39", "S -5.59 -1.03 -1.47", "Zr -1.84 -5.31 0.06", "Zr -3.72 -2.15 -0.15", "S -1.78 -3.06 1.40", "S -3.69 -4.32 -1.47"], "landing_from_below": ["V 0.00 0.00 -2.00", "Zr -1.95 1.13 -0.20", "S -1.92 -1.11 -1.58", "Zr -3.68 4.28 0.06", "S -1.82 3.10 1.41", "S -3.74 2.16 -1.52", "Zr 0.00 -2.26 -0.20", "S 1.77 -3.13 1.41", "S 0.00 -4.31 -1.52", "Zr 1.95 1.13 -0.20", "S 3.59 0.03 1.41", "S 1.92 -1.11 -1.58", "Zr 0.00 4.25 0.02", "S 1.82 3.10 1.41", "S 0.00 2.22 -1.58", "S -1.86 5.32 -1.41", "Zr 3.68 -2.12 0.03", "S 3.74 2.16 -1.52", "Zr -5.54 1.05 0.06", "S -3.60 0.03 1.41", "S -5.54 -1.05 -1.41", "Zr -1.86 -5.32 0.06", "Zr -3.68 -2.13 0.03", "S -1.77 -3.13 1.41", "S -3.68 -4.27 -1.41"], "top_of_the_path": ["V -0.86 -0.12 -0.28", "Zr -2.24 2.28 -0.61", "S -1.62 -1.47 -2.07", "Zr -3.96 4.43 0.35", "S -1.93 3.26 1.65", "S -4.29 2.61 -1.83", "Zr 0.11 -2.74 -0.65", "S 1.66 -3.15 1.34", "S 0.03 -4.84 -1.71", "Zr 2.19 1.21 0.15", "S 3.71 -0.08 1.61", "S 1.67 -0.87 -1.20", "Zr 0.08 4.35 0.50", "S 1.87 3.09 1.76", "S 0.12 1.97 -1.13", "S -1.84 5.03 -1.17", "Zr 3.69 -2.21 0.11", "S 3.80 2.18 -1.28", "Zr -5.46 1.11 -0.23", "S -3.11 0.21 0.57", "S -5.61 -1.02 -1.69", "Zr -1.88 -5.43 -0.02", "Zr -3.58 -2.15 -0.58", "S -1.73 -2.96 1.02", "S -3.68 -4.46 -1.63"]}, "run_times": ["relaxation with r²SCAN+rVV10 in our DFT code (3 atoms): 7 s on 8 vCPUs (AMD EPYC).", "starting structures, relaxed by the learned potential PET-MAD-S 1.6 (47 atoms): 32 s on 4 vCPUs (AMD EPYC).", "r²SCAN+rVV10 relaxations in our DFT code, with searches for lower electronic states, 27 runs (47 to 48 atoms): 45 to 2,224 s each on 16 vCPUs (AMD EPYC, Intel Xeon).", "a search for resting places and paths, by the learned potential PET-MAD-S 1.6 (48 atoms): 572 s on 8 vCPUs (Intel Xeon).", "r²SCAN+rVV10 climbing elastic band in our DFT code, with a search for lower electronic states at its top, 5 runs (48 atoms): 351 to 1,639 s each on 16 vCPUs (AMD EPYC, Intel Xeon).", "single points in our DFT code, with searches for lower electronic states, by r²SCAN+rVV10, rev-vdW-DF2, RPBE, 5 runs (1 to 48 atoms): 229 to 1,022 s each on 16 vCPUs (AMD EPYC, Intel Xeon).", "HSE06+rVV10 single point in our DFT code, started from r²SCAN+rVV10's, with searches for lower electronic states, 3 runs (48 atoms): 36 to 43 s each on one H100.", "single points in our DFT code, with searches for lower electronic states, by r²SCAN+rVV10 (47 atoms): 151 s on 16 vCPUs (AMD EPYC).", "HSE06+rVV10 single point in our DFT code, started from r²SCAN+rVV10's, with searches for lower electronic states, 2 runs (1 to 47 atoms): 19 to 30 s each on one H200.", "r²SCAN+rVV10 relaxation of the solid metal in our DFT code (1 atoms): 21 s on 8 vCPUs (AMD EPYC)."]}